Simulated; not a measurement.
{"property": "XPS core-level shifts at a defect", "host": "wurtzite BeO", "formula": "BeO", "space_group": "P6_3mc", "defect": "F on a site of O next to a vacancy of O", "symbol": "F_O–v_O(+1)", "charge": 1, "series": ["Core-level shifts of F in wurtzite BeO", "Core-level shifts of the host's atoms around a guest on a site of O next to a vacancy of O in wurtzite BeO"], "method": "Every value is calculated by DFT, and not measured, in the plane-wave PAW program VASP 6.6.1. The cell has 224 sites, on a lattice from r²SCAN in our DFT code, with one mean-value k-point, a cutoff of 410 eV and the PAW files Be_GW, F and O. The start is the lowest state of this charge in an earlier search of many sites, shapes and spins, in r²SCAN and HSE06. Its relaxation is in the meta-GGA r²SCAN, as a closed shell. That state's bonds, charges and core levels are used to choose at most three atoms, within 5.5 Å of the defect. On that structure, r²SCAN, the screened hybrid HSE06 and the GGA PBEsol give each one's binding energy as the difference of two total energies (ΔSCF), without and with a whole core hole. Its electron leaves the cell, the valence electrons relax, and the atoms and the other core electrons are held. The hole has no spin, and there is no spin–orbit coupling. Such an energy holds a constant of the PAW file, so only its shift is given, from a reference in the same supercell. Our own code aligns each cell with the perfect one by its far atoms' core levels, and takes out the potential of a charged defect's images, as Kumagai and Oba's point charges (Phys. Rev. B 89, 195205) in the crystal's calculated static permittivity. Bader charges are from critic2, with the smooth valence density summed in the whole density's basins, so they can differ from all-electron ones. The warm-ups start from neutral atoms' density, which in a charged cell draws a harmless warning from VASP's mixer (BRMIX).", "definitions": "A positive shift is to a higher binding energy. It's that between two peaks of one sample, with one Fermi level, in the limit of few defects. A defect that moves the Fermi level also moves all the peaks together, which isn't counted. A charged defect's own potential is counted, with no screening by free carriers or by a nearby defect of the other sign. The initial-state part is from the Kohn–Sham core level in the ground state, and the screening part is the rest, which is negative where the electrons screen the hole better than at the reference. The final state is the one that an SCF with a closed shell reached, and there are no satellites, widths or intensities. Few atoms lie beside a dilute defect, so a shift doesn't show that its peak could be seen. A small v is a vacancy.", "lab_check": "This method missed its lab check, whose mark was a mean miss of 25%. On 36 shifts of a host's atom with one or two known bonds changed, r²SCAN's mean miss was 0.63 eV, or 56% of the measured shifts' mean size (59% in HSE06 and 52% in PBEsol). Of the 34 that were measured at 0.3 eV or more, it gave 33 the right sign and 1 almost no shift, but it gave the smaller shift of Si–H in silicon the wrong sign. All are lines of O, C, Si, Ge or As, so no metal's line was checked, and none was measured at a lone defect in a bulk crystal. They are of the same bond at a surface, at an interface or in a film, where its strain, screening and charge differ. Our shift was too large in 13 of the 14 where our defect was charged (mostly O–H), and too small in 15 of the 22 where it was neutral. On 6 shifts between two forms of a guest, mostly in heavily doped or implanted samples, r²SCAN's mean miss was 2.55 eV (89%), with every sign right. Most of that miss is from two shifts in SiO₂ between forms of opposite charge, which it made about 2.5 times too large.", "known_error": "In our tests in r²SCAN, a cell about twice as large moved 35 shifts at 16 charged defects by a mean 0.02 eV (1.5% of their mean size) and at most 0.08, and 12 shifts at 6 neutral ones by a mean 0.04 eV (6%) and at most 0.15, at a deep defect in silicon. A cutoff of 600 eV with harder PAW files for the light elements moved 20 shifts by a mean 0.01 eV (0.7%). Like atoms' core levels in the perfect cells differ by up to 0.04 eV, and mostly by under 0.01, so a shift of under 0.1 eV means little. Searching 61 defects again, with three times the random moves, found a lower state at 7 of their 183 stable charges (4%).", "notes": ["For Be 1s, r²SCAN's initial-state shifts are rough, and so are its screening parts. The whole shifts aren't affected."], "lines": [{"line": "F 1s", "atom": "F1", "which": "the defect's own F", "neighbours_in_r²SCAN": "4 Be at 1.75 to 2.09 Å", "Bader_charge_in_r²SCAN_e": -0.95, "against": "the line of F_O(+1) in the same crystal", "shift_eV": {"r²SCAN": -0.29, "HSE06": -0.28, "PBEsol": -0.27}, "agreement_between_methods": "The three methods agree on the sign. They span 0.02 eV, or 7% of their mean size.", "parts_in_r²SCAN_eV": {"initial_state": -0.22, "screening": -0.07}, "alignment_and_images_included_in_r²SCAN_eV": -0.05, "reference_sites_in_r²SCAN": [{"neighbours": "4 Be at 1.80 to 1.89 Å", "Bader_charge_e": -0.95}]}, {"line": "Be 1s", "atom": "Be2", "which": "the Be whose bonds the defect changes most, or one of several such, which is on or near a site of its own, 1.4 Å from the nearest part of the defect", "neighbours_in_r²SCAN": "2 O at 1.60 Å and 1 F at 2.09 Å", "Bader_charge_in_r²SCAN_e": 0.37, "against": "the line of Be in the perfect crystal", "shift_eV": {"r²SCAN": 0.55, "HSE06": 0.67, "PBEsol": 0.71}, "agreement_between_methods": "The three methods agree on the sign. They span 0.16 eV, or 25% of their mean size.", "alignment_and_images_included_in_r²SCAN_eV": 0.45, "reference_sites_in_r²SCAN": [{"neighbours": "4 O at 1.64 to 1.65 Å", "Bader_charge_e": 1.72}]}, {"line": "O 1s", "atom": "O16", "which": "of the O at and around the defect, the one with the largest initial-state shift, which is on or near a site of its own, 2.7 Å from the nearest part of the defect", "neighbours_in_r²SCAN": "4 Be at 1.59 to 1.67 Å", "Bader_charge_in_r²SCAN_e": -1.74, "against": "the line of O in the perfect crystal", "shift_eV": {"r²SCAN": 0.69, "HSE06": 0.69, "PBEsol": 0.67}, "agreement_between_methods": "The three methods agree on the sign. They span 0.02 eV, or 3% of their mean size.", "parts_in_r²SCAN_eV": {"initial_state": 0.8, "screening": -0.11}, "alignment_and_images_included_in_r²SCAN_eV": 0.44, "reference_sites_in_r²SCAN": [{"neighbours": "4 Be at 1.64 to 1.65 Å", "Bader_charge_e": -1.72}]}], "structure_in_r²SCAN": {"shape": "One F lies on a 4-fold site of O, with 4 Be at 1.75 to 2.09 Å. A 4-fold site of O is empty, 2.74 Å from the F.", "largest_force_eV_per_Å": 0.03, "triplet_above_the_closed_shell_at_this_structure_and_k_point_eV": 4.23, "nearest_and_most_shifted_atoms": {"columns": "atom, x, y and z (Å from the defect's middle), Bader charge (e), and initial-state shift (eV; Be 1s, F 1s and O 1s) from its own site in the perfect crystal, or for one of the defect's own atoms from its reference", "rows": ["F1 -0.674 -0.389 1.127 -0.95 -0.22", "Be3 0.663 1.923 -0.612 +1.65 +0.86", "Be4 1.997 -0.388 -0.611 +1.66 +0.86", "Be5 0.695 0.401 -2.807 +1.66 +0.71", "Be6 0.781 0.451 1.634 +1.73 +1.13", "Be7 -2.133 0.456 1.646 +1.72 +1.11", "Be8 -0.671 -2.076 1.646 +1.73 +1.11", "O9 0.674 0.389 3.236 -1.72 +0.70", "O10 -2.019 0.390 3.242 -1.72 +0.69", "O11 -0.672 -1.944 3.241 -1.72 +0.69", "O12 -0.667 -0.385 -3.289 -1.74 +0.78", "O13 -0.657 -1.917 -1.135 -1.73 +0.79", "O14 -1.989 0.390 -1.135 -1.73 +0.79", "O15 2.002 -0.386 1.048 -1.74 +0.80", "O16 0.667 1.927 1.048 -1.74 +0.80"]}, "references": {"F_O(+1)": "One F lies on a 4-fold site of O, with 4 Be at 1.80 to 1.89 Å."}, "primitive_cell_Å": ["2.6907 0.0000 0.0000", "-1.3454 2.3303 0.0000", "0.0000 0.0000 4.3706"], "supercell_matrix": [[-3, -5, 1], [-5, -3, -1], [4, 1, -2]], "nearest_image_Å": 12.5}, "run_times": ["r²SCAN relaxation in VASP, with core levels and a triplet's single point, 2 runs (223 to 224 atoms): 678 to 1,114 s each on 16 vCPUs (AMD EPYC).", "r²SCAN relaxation of the perfect cell in VASP, with core levels (224 atoms): 248 s on 16 vCPUs (AMD EPYC).", "r²SCAN single point in VASP, and its Bader charges in critic2, 3 runs (223 to 224 atoms): 207 to 473 s each on 16 vCPUs (AMD EPYC, Intel Xeon).", "r²SCAN single points without a core hole and with each, in VASP, from a semilocal warm-up, 4 runs (223 to 224 atoms): 400 to 1,297 s each on 16 vCPUs (AMD EPYC, Intel Xeon).", "HSE06 single point without a core hole, in VASP, from a semilocal warm-up, 3 runs (223 to 224 atoms): 876 to 920 s each on 16 vCPUs (AMD EPYC, Intel Xeon).", "HSE06 single point with a core hole, in VASP, from a semilocal warm-up, 6 runs (223 to 224 atoms): 675 to 906 s each on 16 vCPUs (AMD EPYC, Intel Xeon).", "PBEsol single points without a core hole and with each, in VASP, from a semilocal warm-up, 4 runs (223 to 224 atoms): 211 to 402 s each on 16 vCPUs (AMD EPYC).", "PBEsol single point without a core hole, in VASP, from a semilocal warm-up (224 atoms): 63 s on 16 vCPUs (AMD EPYC)."]}